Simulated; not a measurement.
{"formula": "CdO", "space_group": "P6_3mc", "property": "piezoelectric response", "method": {"name": "r²SCAN, from the Berry phases and stresses of strained cells, the Born charges and the vibrations at Γ, at 0 K", "program": "dft", "known_error": "In our tests of r²SCAN on three crystals like wurtzite, d₃₃ was 2 to 20% from the measured one, and a soft crystal's coefficients, or those whose electrons' and atoms' parts largely cancel, can be much further off."}, "notes": ["The coefficients are the independent ones of one domain, in Voigt's notation, with x along a and y in the plane of a and b. e is for a held strain, and d for a free crystal. Both change sign in the inverted crystal.", "The remaining notes are on the crystal's structure and ground state.", "The gap of an oxide of Zn, Cd, In or tetravalent Sn in r²SCAN is often half the real one."], "caution": "Some of these results are doubtful; see the notes after them.", "values": {"largest_longitudinal_e_C_per_m2": null, "largest_longitudinal_d_pC_per_N": null, "largest_shear_d_pC_per_N": null, "size_of_hydrostatic_d_pC_per_N": null, "largest_longitudinal_g_mV_m_per_N": null, "largest_thickness_coupling_k2_percent": null, "largest_shear_thickness_coupling_k2_percent": null, "largest_clamped_film_e31f_C_per_m2": null, "largest_harvesting_figure_GPa": null, "e_C_per_m2": null, "d_pC_per_N": null}, "structure": {"cell": {"a": 3.652, "c": 5.626}, "sites": [["Cd", "2b", "1/3", "2/3", 0], ["O", "2b", "1/3", "2/3", 0.3947]], "relaxed_in": "r²SCAN", "starting_structure": "a calculated one from the Open Quantum Materials Database"}, "ground_state": {"method": "r²SCAN", "program": "dft", "energy_above_hull_meV_per_atom": 78, "magnetic_order": "none"}, "notes_on_the_results": {"notes": ["The numbers that follow are only as calculated, and are too unsure to count as results. In r²SCAN the least direct gap is only 0.18 eV, under our limit of 0.3 eV, below which the response to a field may not be converged.", "Piezoelectric stress coefficients, with x along a and y in the plane of a and b: e₁₅ = −0.44, e₃₁ = −0.58 and e₃₃ = 1.69 C/m². Strain coefficients, for a free crystal, as calculated but too unsure to count: d₁₅ = −22.8, d₃₁ = −39.3 and d₃₃ = 99.3 pC/N.", "Elastic constants, with the atoms free and no field: C₁₁ = 142, C₁₂ = 111, C₁₃ = 94.4, C₃₃ = 91.8 and C₄₄ = 19.5 GPa.", "The longitudinal e is largest in size along c, at +1.69 C/m². Of that, −0.61 comes from the electrons with the atoms held, and +2.30 from the atoms' shifts, which follow the vibration at 303 cm⁻¹ (88% O and 12% Cd, by kinetic energy).", "A plate's most nearly longitudinal thickness vibration has a coupling k² of up to 21.6%, with the plate's normal along c. Along it, the static permittivity with the cell held is 12.8, and the stiffness against stretching is 92 GPa. A shear thickness vibration's k² is up to 46.2%, with the normal along any direction 35° from c. Its motion is along (x, y, z) = (0.76, 0.00, −0.65) if the normal lies between x and z, with an e of 1.02 C/m² in size and a stiffness at zero field of 10.4 GPa. The static permittivity along that normal is 13.0.", "In a film that its substrate holds in the plane, the transverse coefficient e₃₁,f, which is the charge on its faces for a stretch in the plane, is up to 2.33 C/m² in size, with the film's normal along c. With that normal, e₃₁,f is −2.33 C/m² for any stretch in the plane. Of the −2.33, +0.94 comes from the electrons with the atoms held, and −3.27 from the atoms' shifts, which follow the vibration at 303 cm⁻¹ (88% O and 12% Cd, by kinetic energy). The harvesting figure e₃₁,f²/ε is up to 37.4 GPa, with the normal along c, where the film's relative permittivity is 16.4.", "In size, the largest longitudinal d is 99.3 pC/N, along c. The largest voltage coefficient g of a plate with electrodes on its faces, which is d over the free crystal's permittivity, both along its normal, is 303 mV m/N, along c. The largest shear coefficient of any cut is 111 pC/N in size, with the field along any direction 34° from c, and the shear in a plane that contains the field. The hydrostatic coefficient, which is the polarisation that an equal pressure on all sides gives, is 20.7 pC/N in size. For a field along the polar axis, in whichever sense gives the larger result, the least of the three principal strain coefficients is −39.4 pC/N.", "A run warned that its k-mesh is coarse for the Berry phase, since the states at two neighbouring points overlap by only 0.79. So e and the figures that follow from it may be off, by an amount that we haven't tested.", "The remaining notes are on the crystal's structure and ground state.", "The crystal's relaxation began in space group Cmc2_1 with 4 atoms in the primitive cell, and ended within 0.03 Å of the higher symmetry of space group P6_3mc.", "Started from a learned potential's guess instead, DFT relaxes the crystal into another form, with space group P6_3/mmc and 15.32 Å³ per atom, which is 30 meV per atom lower.", "The crystal lies 78 meV per atom above another structure of this formula, a measured one (COD 9006671) in space group Fm-3m."]}, "run_times": {"this_property": ["r²SCAN DFPT Γ-point phonons, permittivity and Born charges with their ground state (4 atoms, 600 k-points, 2,560-point k-mesh for the density and further k-points of its own for the field's response): 29 s on 16 vCPUs (AMD EPYC).", "r²SCAN single point with Berry-phase polarisation, 7 runs (4 atoms, 1,352 k-points): 14 to 32 s each on 4 vCPUs, summing to 2.7 min.", "Together these used 19 vCPU-minutes."]}}